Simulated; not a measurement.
{"formula": "Zn2SiO4", "space_group": "Pnma", "property": "electric field gradients and quadrupole couplings", "method": {"name": "r²SCAN", "program": "dft", "known_error": "In our tests on 74 crystals, 83 quadrupole couplings of various elements lay typically 10% from the measured ones, and within 25% four times in five, though small ones can be far off."}, "notes": ["The gradients are for atoms at rest. Vzz is the tensor's principal value of largest size. A coupling is the size of eQVzz/h, for the isotope's tabulated quadrupole moment Q (Stone, IAEA, INDC(NDS)-0833, 2021). A site's number counts its element's sites in the structure's order.", "The remaining notes are on the crystal's structure and ground state.", "A crystal with this formula and space group has been made, but this one began from another, predicted structure, and needn't have the same arrangement of atoms.", "The gap in r²SCAN is typically 20 to 30% too narrow, by our tests."], "caution": "Some of these results are doubtful; see the notes after them.", "structure": {"cell": {"a": 10.255, "b": 6.011, "c": 4.787}, "sites": [["Zn", "4a", 0, 0, 0], ["Zn", "4c", 0.2199, 0.25, 0.4844], ["Si", "4c", 0.404, 0.25, 0.9265], ["O", "4c", 0.0518, 0.25, 0.7176], ["O", "4c", 0.4071, 0.25, 0.265], ["O", "8d", 0.1646, 0.5328, 0.2803]], "relaxed_in": "r²SCAN", "starting_structure": "a calculated one from the Materials Project"}, "values": {"sites": {"Zn1": {"Vzz_1e21_V_per_m2": 3.17, "asymmetry": 0.68, "Vzz_axis": "at 69° to its shortest bond (to O)", "isotope": "67Zn", "quadrupole_coupling_size_MHz": 9.36, "highest_NQR_line_MHz": 2.61}, "Zn2": {"Vzz_1e21_V_per_m2": 3.34, "asymmetry": 0.64, "Vzz_axis": "at 57° to its shortest bond (to O)", "isotope": "67Zn", "quadrupole_coupling_size_MHz": 9.86, "highest_NQR_line_MHz": 2.77}, "Si": {"Vzz_1e21_V_per_m2": 1.74, "asymmetry": 0.83}, "O1": {"Vzz_1e21_V_per_m2": -3.23, "asymmetry": 0.8, "isotope": "17O", "quadrupole_coupling_size_MHz": 2.0, "highest_NQR_line_MHz": 0.546}, "O2": {"Vzz_1e21_V_per_m2": 4.62, "asymmetry": 0.22, "isotope": "17O", "quadrupole_coupling_size_MHz": 2.86, "highest_NQR_line_MHz": 0.85}, "O3": {"Vzz_1e21_V_per_m2": 3.72, "asymmetry": 0.57, "isotope": "17O", "quadrupole_coupling_size_MHz": 2.3, "highest_NQR_line_MHz": 0.654}}}, "ground_state": {"method": "r²SCAN", "program": "dft", "energy_above_hull_meV_per_atom": 63, "magnetic_order": "none"}, "notes_on_the_results": {"notes": ["Where the asymmetry is near 1, Vzz's sign and axis say little.", "The remaining notes are on the crystal's structure and ground state.", "The crystal lies 63 meV per atom above another structure of this formula, a measured one (COD 9007627) in space group R-3."]}, "run_times": {"this_property": ["r²SCAN single point with electric field gradients (28 atoms, 120 k-points): 10 s on 16 vCPUs (Intel Xeon)."]}}